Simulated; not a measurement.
{"defect": "a dangling bond on Ga, backed by three N", "passivant": "NH₂", "place": "0.7 Å into the GaN from interface 1, the Ga face, (0001), of GaN under HfO₂", "stack": "HfO₂ on GaN(0001)", "series": ["one dangling bond's passivants (at H165, a dangling bond on Ga, backed by three N) in a stack of HfO₂ on GaN(0001), by the passivant"], "model": "The clean cell has 263 atoms and is 11.5 × 11.5 Å in the plane. It repeats 13 Å of GaN and 10 Å of amorphous HfO₂, with no vacuum. The cell is a periodic stack of 13 Å of GaN(0001), at its own r²SCAN lattice in the plane, and 10 Å of amorphous HfO₂, of about 9.7 g/cm³. The channel's two faces have 14 Ga–O, 12 N–Hf, 3 N–H and 1 Ga–H bonds. The film has just enough oxygen to close every shell. The learned potentials NEP89 and PET-MAD melted the film and cooled it over about 110 ps, with restraints that kept the faces' chosen bonds, the layers and a small dipole, and kept it from crystallising. It was chosen from several such quenches for a clean gap and a weak field in the channel, in r²SCAN. r²SCAN made and undid 12 defects in it, to let it settle, and relaxed its atoms and its period. A real interface has many local structures, and this is only one model.", "method": "Plane-wave PAW DFT in our DFT code, with waves that fade out about a cutoff of 510 eV and end at 561, the one k-point (¼, ¼, ¼) and 0.01 eV of Gaussian smearing. The meta-GGA r²SCAN and the screened hybrid HSE06 each relaxed all the atoms, at a fixed lattice. The learned potential PET-MAD, which knows no charge, relaxed 11 starts of the bare defect and 62 with the passivant, and proposed their forms. Rough neutral single points, and then the relaxed states' orbitals, suggested which charges could be stable with the Fermi level between about -1.0 and 4.5 eV on HSE06's scale below. No charge past ±4 was tried, nor past ±2 in a cell that differs from the clean one only by an O atom or an added H. r²SCAN relaxed the likeliest forms, and any that were built by rule, with the charge +1, 0 or −1 when bare and +2, +1 or 0 with the passivant. In each charge that the passivated one held, it also relaxed any new form among the lowest two that another learned potential found from those forms and 32 or more distortions. For the passivated defect that search had two rounds, whose starts and forms are counted together, repeats included. The second had more and other distortions, and handed up to twice as many forms to r²SCAN. HSE06 relaxed the lowest of them, and further starts. Each charge's lowest state was then solved again with a free spin and a search for lower electronic states. A charge counts only if it stays at the defect, and its periodic images are removed by this study's own solution of Komsa and Pasquarello's model for layered dielectrics. The single points are only of the charges that HSE06 holds. So small a cell can't show a shallow level. A layer's band edges are calculated apart, in the same functional on a k-mesh, and lined up by the potential at its inner atoms. They are the bulk material's, and lack a thin layer's confinement, though a monolayer's are those of the lone sheet. A crystal's have r²SCAN's shift from spin–orbit coupling, which nothing else has, and a glass's lie in the tails of its bands. No energy has vibrations or temperature.", "known_errors": "Against 10 measured activation energies of H₂'s reaction with dangling bonds and of the H's loss, with zero-point terms, HSE06 was 0.35 eV off on average (16% of their size). That missed our marks, but beat predicting no change between like cases. The others' mean misses were: HISS 0.36 eV (17%), r²SCAN 0.39 eV (18%). At the Si and Ge of a channel, its barriers counted from H₂ in the gas were on average 0.33 eV too low (21%), and its energies to free an H atom 0.48 eV too high (18%). Some of the measured barriers count from H₂ dissolved in the oxide, which could move that first error by 0.1 eV (6%) either way. Those are all in Si, SiGe, SiC or SiO₂, and no other material's, passivant's or step's energy was checked. r²SCAN's anharmonic X–H stretches were on average 2.6% from 12 measured ones, some of them on free surfaces. That failed our check, as it did no better between like cases than predicting no change. Against 10 measured levels of dangling bonds at Si and SiC under SiO₂, HSE06 was 0.58 eV off on average (28% of the gap). That failed our check, as it did no better between like cases than predicting no change. On Si its +1/0 levels were on average 0.31 eV too low (28%), and its 0/−1 levels 0.13 eV too high (12%). On SiC those of a C adatom over a second-layer C, which may not be the measured centre, were 2.01 eV too high (62%). On the hollow site, which was tried afterwards, its +1/0 level was 0.43 eV too low (13%), and its 0/−1 level 0.92 eV too high (28%). Against 46 measured levels of main-group defects in bulk crystals, placed in the middle of such stacks' channels, HSE06 gave a value for 43, and was 0.13 eV off on average (7% of the gap). That missed our marks, but beat predicting no change between like cases. Against 24 measured levels of transition metals placed likewise, HSE06 was 0.18 eV off on average (13% of the gap). That passed our check. Against 9 measured levels in insulators, which are less surely assigned, HSE06 gave a value for 7, and was 0.54 eV off on average (8% of the insulator's calculated gap), mostly too low. That missed our marks, but beat predicting no change between like cases. Against 36 measured valence offsets at insulators, HSE06 was 0.73 eV off on average (36% of their size), mostly too low. That missed our marks, but beat predicting no change between like cases. HSE06's isotropic hyperfine couplings were a median of 22% from 9 measured ones. That missed our marks, but beat predicting no change between like cases. This stack's HSE06 barrier for holes from GaN into amorphous HfO₂, at its (0001) face, is 0.45 eV (75%) over the median of 5 laboratories' measurements, which span 1.1 eV. This stack's HSE06 barrier for holes from GaN into amorphous HfO₂, at its (000-1) face, is 0.71 eV (51%) under one laboratory's measurement. A 4×4 k-mesh moved r²SCAN's formation energies of seven defects by up to 0.03 eV (about 1%) in a stack on Si that is 12 Å wide, and a Si vacancy's by 0.18 eV (about 5%) in one of 11 Å. The search for forms had one round unless the method says two, and it can miss a lower one, above all in a glass. After one round, a harder search put some charge over 0.1 eV lower in r²SCAN in 18 of 70 random defects, by 0.55 eV on average (19% of those formation energies) and up to 1.3. After two, a third round did so in 8 of 50 others, by 0.47 eV on average (23% of those formation energies) and up to 1.0. A state with fewer than two unpaired electrons had our DFT code's light search for lower electronic states, and its standard one lowered none of 180 such states. In 139 defects, VASP's r²SCAN levels on the same structures differed by 0.02 eV on average (0.8% of the first layer's HSE06 gap). In 73 cases drawn at random, a wider search from another seed found a passivated form over 0.1 eV lower in r²SCAN for 21, by up to 3.44 eV (74% of its binding energy). In 69 cases, VASP's r²SCAN binding energy on the same structures differed by 0.03 eV on average (0.5%).", "notes": ["The stack was built round an H atom at this site, so a larger passivant may have less room than one that was there as the insulator grew.", "In each charge the search preferred forms in which the passivant stays as a cap on that atom. One with other bonds can be lower.", "In HSE06 the passivant isn't only a cap, as it also bonds to other atoms: in charge +2, O164; in charge 0, Hf201. Such a charge's energies aren't those of one bond.", "Bare: At a level outside the gap of GaN, one of the two charges would in time give its carrier to those bands. It stays at the defect here, since this thin cell's gap is wider or its own atoms hold it.", "With the passivant: The defect may have further levels in its own layer's wider gap, since a charge whose orbital lies in the bands of GaN can't be kept on it here.", "With the passivant: In charge +2 it lies 0.7 Å into the amorphous HfO₂ from interface 1, the Ga face, (0001), of GaN under HfO₂.", "With the passivant: In charge +1 it lies 0.8 Å into the amorphous HfO₂ from interface 1, the Ga face, (0001), of GaN under HfO₂.", "With the passivant: In charge 0 it lies 0.8 Å into the amorphous HfO₂ from interface 1, the Ga face, (0001), of GaN under HfO₂."], "conventions": "Edges, levels and orbitals count from each functional's own valence edge of GaN, where that layer comes nearest to the bare defect. A built-in field makes that edge vary with depth, which moves any energy that changes the charge. A binding energy is what it takes to remove the passivant, and a reaction energy is negative where passivation gives energy off. An energy at an edge or at mid-gap has the Fermi level there in GaN, and each defect in its lowest held charge. Atoms keep their numbers in the clean stack, added ones follow those, and z runs across the layers. Each near atom is at its periodic image nearest the defect, so a bond may cross the cell's edge. An IAO charge is an atom's charge in our DFT code's intrinsic atomic orbitals.", "band_edges_eV": {"HSE06": {"GaN": {"valence": 0.0, "conduction": 3.21}, "amorphous HfO₂": {"valence": -1.06, "conduction": 4.5}}, "HISS": {"GaN": {"valence": 0.0, "conduction": 4.06}, "amorphous HfO₂": {"valence": -1.24, "conduction": 5.12}}, "TASK": {"GaN": {"valence": 0.0, "conduction": 3.11}, "amorphous HfO₂": {"valence": -0.93, "conduction": 4.39}}, "r²SCAN": {"GaN": {"valence": 0.0, "conduction": 2.36}, "amorphous HfO₂": {"valence": -0.84, "conduction": 3.6}}, "G₀W₀ from HSE06, in the bulk crystal, on HSE06's scale, with no like correction to the defect's levels": {"known_error": "G₀W₀'s edges aren't shown to be better than the hybrids'. It has no vertex terms or vibrations, its gap of Si is 1.41 eV, or 26% over the 1.12 measured at room temperature, and a start from r²SCAN made seven crystals' gaps 6 to 15% narrower.", "GaN": {"valence": -0.8, "conduction": 3.11}}}, "binding_energy_eV": {"against a free NH₂ radical": {"with both in charge +1": {"HSE06": 1.45, "HISS": 1.51, "r²SCAN": 1.8}, "with both in charge 0": {"HSE06": 4.18, "HISS": 4.39, "r²SCAN": 4.25}, "at the valence edge": {"HSE06": 2.92, "HISS": 3.32}, "at mid-gap": {"HSE06": 2.91, "HISS": 3.07, "r²SCAN": 3.25}, "at the conduction edge": {"HSE06": 4.18, "HISS": 4.18, "r²SCAN": 4.25}}}, "reaction_energy_at_mid-gap_eV": {"exchanging atoms with N₂ molecules and H₂ molecules": {"HSE06": -1.43, "HISS": -1.72, "r²SCAN": -1.76}, "from NH₃, giving off 1/2 H₂": {"HSE06": -0.31, "HISS": -0.49, "r²SCAN": -0.77}}, "effect on the gap of GaN": {"bare, it has a deep level in the gap; with the passivant, it has a deep level in the gap": ["HSE06", "HISS", "TASK"], "bare, it has a deep level in the gap; with the passivant, it is neutral across the gap": ["r²SCAN"]}, "lowest_held_charges_as_the_Fermi_level_rises_through_that_gap": {"bare": {"HSE06": ["+1", "0"], "HISS": ["+1", "0", "−1"], "TASK": ["+1", "0", "−1"], "r²SCAN": ["+1", "0"]}, "passivated": {"HSE06": ["+2", "0"], "HISS": ["+2", "0"], "TASK": ["+2", "0"]}}, "charge_transition_levels_eV": {"bare": {"+1/0": {"HSE06": 2.88, "HISS": 3.35, "TASK": 2.32, "r²SCAN": 2.18}, "0/−1": {"HSE06": 3.3, "HISS": 3.85, "TASK": 2.98, "r²SCAN": 2.68}}, "passivated": {"+2/+1, which are never the lowest together in HSE06": {"HSE06": 1.47, "HISS": 1.81, "TASK": 0.41}, "+2/0": {"HSE06": 0.81, "HISS": 1.14, "TASK": 0.02}, "+1/0, which are never the lowest together in HSE06": {"HSE06": 0.15, "HISS": 0.47, "TASK": -0.37, "r²SCAN": -0.27}}}, "agreement_of_the_functionals": {"spread_of_the_binding_energy_at_mid-gap": "0.34 eV, or 12% of HSE06's binding energy", "all_give_the_reaction_with_the_elements_one_sign": true}, "bare_at_mid-gap_in_HSE06": [{"charge": "+1", "net_spin_moment_mu_B": 0, "atoms": [{"atom": "Ga150", "bonds_angstrom": {"N134": 1.873, "N132": 1.874, "N135": 1.882}, "bond_angles_degrees": [116.8, 118.4, 119.1], "iao_charge": 0.96, "iao_charge_in_the_clean_stack": 0.67}], "largest_move_of_a_host_atom_angstrom": {"within 5 Å": 0.47, "beyond": 0.05}, "localised_orbitals": [{"eV": 4.26, "spin": "both", "filling": 0.0, "share_on_the_near_atoms": 0.43, "largest_shares": {"Ga150": 0.23, "N135": 0.04, "N132": 0.04, "N134": 0.04}}], "included_correction_for_periodic_images_eV": 0.09}], "passivated_in_HSE06": [{"charge": "+2", "net_spin_moment_mu_B": 0, "atoms": [{"atom": "N264", "bonds_angstrom": {"H265": 1.022, "H266": 1.031, "O164": 1.424, "Ga150": 2.098}, "bond_angles_degrees": [106.5, 107.0, 109.3, 109.4, 111.8, 112.7], "iao_charge": -0.32}, {"atom": "H265", "bonds_angstrom": {"N264": 1.022}, "iao_charge": 0.33}, {"atom": "H266", "bonds_angstrom": {"N264": 1.031}, "iao_charge": 0.33}, {"atom": "Ga150", "bonds_angstrom": {"N134": 1.911, "N132": 1.911, "N135": 1.923, "N264": 2.098}, "bond_angles_degrees": [90.2, 103.0, 110.2, 112.4, 116.2, 123.4], "iao_charge": 0.89, "iao_charge_in_the_clean_stack": 0.67}], "new_bonds_angstrom": {"Ga150–N264": 2.1, "O164–N264": 1.42, "N264–H265": 1.02, "N264–H266": 1.03}, "largest_move_of_a_host_atom_angstrom": {"within 5 Å": 0.66, "beyond": 0.19}, "included_correction_for_periodic_images_eV": 0.26}, {"charge": "+1", "net_spin_moment_mu_B": 1, "atoms": [{"atom": "N264", "bonds_angstrom": {"H265": 1.017, "H266": 1.026, "Ga150": 1.958}, "bond_angles_degrees": [112.7, 123.5, 123.8], "iao_charge": -0.47}, {"atom": "H265", "bonds_angstrom": {"N264": 1.017}, "iao_charge": 0.33}, {"atom": "H266", "bonds_angstrom": {"N264": 1.026}, "iao_charge": 0.33}, {"atom": "Ga150", "bonds_angstrom": {"N134": 1.921, "N132": 1.923, "N135": 1.931, "N264": 1.958}, "bond_angles_degrees": [102.0, 106.7, 110.2, 111.2, 112.5, 113.6], "iao_charge": 0.89, "iao_charge_in_the_clean_stack": 0.67}], "new_bonds_angstrom": {"Ga150–N264": 1.96, "N264–H265": 1.02, "N264–H266": 1.03}, "largest_move_of_a_host_atom_angstrom": {"within 5 Å": 0.21, "beyond": 0.07}, "hirshfeld_spins": {"N264": 0.71, "O164": 0.15}, "hyperfine_couplings_MHz": [{"atom": "N264", "isotope": "N-14", "isotropic": 39.9, "principal_values": [-1.8, -1.5, 123.1]}, {"atom": "H265", "isotope": "H-1", "isotropic": -59.8, "principal_values": [-109.1, -67.5, -2.6]}, {"atom": "H266", "isotope": "H-1", "isotropic": -57.7, "principal_values": [-105.7, -66.1, -1.4]}, {"atom": "O164", "isotope": "O-17", "isotropic": -43.2, "principal_values": [-95.3, -17.5, -16.7]}], "localised_orbitals": [{"eV": 1.64, "spin": "down", "filling": 0.0, "share_on_the_near_atoms": 0.95, "largest_shares": {"N264": 0.57, "O164": 0.13}}], "included_correction_for_periodic_images_eV": 0.06}, {"charge": "0", "net_spin_moment_mu_B": 0, "atoms": [{"atom": "N264", "bonds_angstrom": {"H266": 1.015, "H265": 1.018, "Ga150": 1.939, "Hf201": 2.381}, "bond_angles_degrees": [103.3, 103.4, 103.5, 105.6, 107.2, 131.5], "iao_charge": -0.82}, {"atom": "H265", "bonds_angstrom": {"N264": 1.018}, "iao_charge": 0.3}, {"atom": "H266", "bonds_angstrom": {"N264": 1.015}, "iao_charge": 0.3}, {"atom": "Ga150", "bonds_angstrom": {"N264": 1.939, "N132": 1.948, "N135": 1.953, "N134": 1.962}, "bond_angles_degrees": [102.9, 106.9, 107.3, 107.8, 112.2, 119.8], "iao_charge": 0.88, "iao_charge_in_the_clean_stack": 0.67}], "new_bonds_angstrom": {"Ga150–N264": 1.94, "Hf201–N264": 2.38, "N264–H265": 1.02, "N264–H266": 1.01}, "largest_move_of_a_host_atom_angstrom": {"within 5 Å": 0.39, "beyond": 0.12}, "included_correction_for_periodic_images_eV": 0.0, "near_atoms_angstrom": {"N264": [-0.25, 0.23, 0.29], "H266": [-0.36, -0.7, 0.67], "H265": [0.65, 0.56, 0.64], "Ga150": [-0.03, -0.09, -1.61], "Hf201": [-1.83, 1.53, 1.5], "N135": [0.5, 1.67, -2.28], "N134": [1.3, -1.39, -2.24], "N132": [-1.77, -0.63, -2.29], "O164": [0.4, -2.94, 0.23], "O159": [-1.02, 2.87, 0.16], "O259": [-2.14, -0.41, 2.2], "O162": [-3.21, 0.54, 0.22], "O175": [-0.34, 1.36, 2.98], "O154": [3.23, -0.69, 0.14], "O151": [2.5, 2.2, 0.25], "O161": [-2.48, -2.43, 0.14], "Ga144": [-0.88, 2.88, -1.74], "Ga147": [-3.12, 0.63, -1.64], "Ga149": [0.82, -3.15, -1.55], "O180": [0.8, -1.38, 3.37], "Hf172": [0.56, -3.13, 2.18], "O198": [2.47, 0.83, 2.92], "Ga120": [0.48, 1.64, -4.25]}}], "hydrogen's_vibrations_in_r²SCAN": {"charge": "0", "stretches_with_only_that_bond's_atoms_moving_per_cm": [{"bond": "N264–H266", "length_angstrom": 1.017, "with_H": {"harmonic": 3480, "anharmonic_fundamental": 3332}, "with_D": {"harmonic": 2543, "anharmonic_fundamental": 2464}}]}, "higher_forms_with_the_passivant": {"charge 0": {"r²SCAN": [{"eV_higher": 0.59, "net_spin_moment_mu_B": 0, "new_bonds_angstrom": {"Ga150–N264": 1.9, "N264–H265": 1.02, "N264–H266": 1.01}}]}}, "run_times": ["r²SCAN relaxation in our DFT code, 6 runs (262 to 263 atoms): 158 to 1,145 s each on 16 vCPUs (AMD EPYC, Intel Xeon).", "search of the defect's forms with the learned potential PET-MAD, 3 runs (262 to 265 atoms): 109 to 423 s each on 16 vCPUs (Intel Xeon).", "r²SCAN single point with a search for lower states in our DFT code, 4 runs (262 to 263 atoms): 174 to 245 s each on 32 vCPUs (AMD EPYC).", "r²SCAN rough single points on the proposed forms in our DFT code, 3 runs (262 to 265 atoms): 187 to 264 s each on 16 vCPUs (AMD EPYC, AMD EPYC 9755).", "HSE06 relaxation in our DFT code (263 atoms): 33 s on one H200.", "HSE06 single point with a search for lower states in our DFT code, 4 runs (262 to 263 atoms): 1,140 to 4,549 s each on 32 vCPUs (AMD EPYC, AMD EPYC 9755, Intel Xeon).", "HSE06 relaxation in our DFT code, 3 runs (262 atoms): 409 to 1,496 s each on 32 vCPUs (AMD EPYC 9755, Intel Xeon).", "HISS single point with a search for lower states in our DFT code, 6 runs (262 to 265 atoms): 69 to 80 s each on one H100.", "HISS single point with a search for lower states in our DFT code (263 atoms): 1,463 s on 32 vCPUs (AMD EPYC).", "TASK single point with a search for lower states in our DFT code, 6 runs (262 to 265 atoms): 18 to 29 s each on one H100.", "TASK single point with a search for lower states in our DFT code (263 atoms): 170 s on 32 vCPUs (AMD EPYC).", "r²SCAN relaxation in our DFT code, 14 runs (265 atoms): 14 to 35 s each on one H100.", "relaxations with a learned potential, and not DFT, 4 runs (265 atoms): 10 to 21 s each on one shared H100.", "r²SCAN single point with a search for lower states in our DFT code, 2 runs (265 atoms): 18 to 21 s each on one H100.", "HSE06 relaxation in our DFT code, 3 runs (265 atoms): 23 to 43 s each on one H100.", "HSE06 single point with a search for lower states in our DFT code, 3 runs (265 atoms): 59 to 75 s each on one H100.", "r²SCAN displacements of hydrogen in our DFT code (265 atoms): 556 s on 16 vCPUs (Intel Xeon 6975P-C)."]}